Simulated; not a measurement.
{"material": "amorphous Sb₃₁Ge₂₂Se₄₇", "family": "selector and phase-change alloys", "design": {"base": "Se", "second": "Ge", "second_percent": 22, "third": "Sb", "third_percent": 31, "fourth": null, "fourth_percent": 0}, "nominal_atomic_percent": {"Ge": 22.0, "Sb": 31.0, "Se": 47.0}, "method": "One cell of this glass, which learned potentials quenched from the melt and DFT then relaxed. One cell's values scatter about the glass's. The melts were cooled under a load, which was chosen to bring six trial glasses near their measured densities. So fast a quench leaves more disorder than a real glass has, and the composition may really crystallise or unmix. VASP then calculated the cells in r²SCAN+rVV10 at one k-point, without spin. A cell counts as relaxed if no force is over 0.15 eV/Å. A learned potential proposes how the ions follow a strain or a field, and directions in which it slides are pinned. That can leave one cell's modulus a fifth too high. The moduli are Voigt's averages, an upper bound. Neighbours are counted within 0.4 Å of the sum of their covalent radii but not across four-membered rings, and their means are over the atoms. The mean bond length averages each kind of bond's median. The formation energy is from the elements' crystals and molecules, whose runs had their own cutoff and k-meshes, with no correction. The electrons' responses are plain r²SCAN's. The spectrum is of independent electrons on a finer mesh, with the empty bands raised by HSE06's shift. Tauc's line is fitted where α is 100,000 to 400,000 per cm. The index is at 1550 nm, from that spectrum alone. The index leaves out the defects' absorption, below the Tauc gap or under 0.25 eV in r²SCAN. A nearly gapless cell's index can be a fifth from the others'.", "check_against_measurements": {"summary": "Against measurements on chalcogenide films and glasses, this method's mean error, and its root-mean-square error in a change, were: density 3% low and 4% (32 cases, and 1 with no value); Young's modulus 14% low and 20% (32 cases); index 7% high and 11% (18 cases); dielectric constant κ 4% high and 24% (8 cases, and 2 with no value); Tauc gap 22% low and 29% (27 cases). Over amorphous materials of all sorts, they were 1% high and 2% for 50 bond lengths, and 1% high and 13% for 53 coordination numbers. Between like materials the Tauc gap did no better than predicting no change. There were too few cases to judge dielectric constant κ. No formation energy or thermal conductivity was compared.", "properties": {"density": {"bar": "met", "least_change_taken_as_resolved": "10%"}, "Young's modulus": {"bar": "missed, with an error in a change of 20%, against a bar of 13% and 44% for predicting no change", "least_change_taken_as_resolved": "22%"}, "refractive index": {"bar": "missed, with an error in a change of 11%, against a bar of 3.5% and 22% for predicting no change", "least_change_taken_as_resolved": "13%"}, "mean bond length": {"bar": "missed, with an error in a change of 2.7% among films, against a bar of 2% and 22% for predicting no change", "least_change_taken_as_resolved": "4%"}, "mean coordination number": {"bar": "missed, with an error in a change of 13% (15% among films), against a bar of 10% and 69% for predicting no change", "least_change_taken_as_resolved": "17%"}}, "failed": {"Tauc gap, between like materials": "an error in a change of 29%, against a bar of 9% and 24% for predicting no change"}}, "atoms_in_the_cell": {"Ge": 22, "Sb": 32, "Se": 48}, "density_g_per_cm3": 5.02, "youngs_modulus_gpa": 23.022, "mean_coordination": 2.784, "mean_bond_length_angstrom": 2.591, "formation_energy_ev_per_atom": -0.105, "bulk_modulus_gpa": 16.985, "shear_modulus_gpa": 9.035, "failures": [], "structure_from_the_learned_potential": {"cubic_cell_side_angstrom": 14.426, "positions_angstrom": {"Ge": [[5.99, 13.455, 1.057], [0.284, 9.351, 11.579], [13.518, 3.459, 0.626], [8.25, 4.872, 11.176], [0.807, 13.318, 14.106], [0.58, 8.442, 5.759], [1.633, 0.649, 10.005], [4.55, 5.807, 9.921], [6.605, 3.088, 10.944], [11.232, 3.605, 5.969], [2.52, 6.856, 10.956], [4.935, 5.769, 5.966], [3.566, 3.862, 0.765], [7.06, 3.863, 14.245], [13.236, 1.559, 12.152], [11.488, 8.468, 13.258], [4.624, 4.501, 2.997], [12.987, 12.31, 2.209], [4.039, 13.499, 7.333], [7.857, 3.847, 5.15], [12.211, 6.747, 4.331], [8.4, 12.975, 13.166]], "Sb": [[6.768, 2.169, 8.463], [10.82, 7.997, 6.197], [2.207, 10.115, 8.272], [4.552, 0.073, 13.408], [1.991, 6.107, 0.725], [3.027, 13.08, 3.148], [4.882, 9.895, 11.487], [8.492, 8.185, 4.585], [3.382, 10.899, 1.219], [9.296, 1.723, 6.005], [8.235, 13.55, 9.619], [10.55, 5.491, 7.777], [11.937, 10.32, 3.775], [3.806, 2.33, 8.602], [0.366, 1.515, 3.478], [8.358, 5.308, 2.941], [10.081, 14.298, 3.954], [9.251, 10.359, 2.766], [6.092, 11.441, 5.133], [11.729, 9.59, 10.182], [13.486, 5.366, 11.2], [12.045, 13.192, 5.803], [11.459, 11.073, 12.706], [3.077, 7.679, 2.953], [12.837, 8.124, 2.089], [10.663, 2.354, 12.838], [2.095, 0.637, 1.276], [12.625, 0.814, 7.853], [7.054, 7.053, 9.994], [7.712, 4.915, 7.551], [9.615, 10.349, 8.309], [12.167, 1.748, 2.266]], "Se": [[3.621, 13.443, 9.665], [14.08, 6.255, 5.746], [1.511, 4.94, 11.916], [2.853, 5.466, 4.476], [5.229, 5.284, 14.121], [6.319, 13.077, 11.944], [5.486, 3.352, 5.059], [14.079, 10.157, 6.997], [5.955, 11.06, 1.001], [6.428, 13.283, 6.96], [12.114, 4.643, 13.48], [0.912, 9.11, 3.486], [0.587, 2.354, 13.592], [10.465, 12.823, 8.282], [7.844, 11.035, 10.068], [0.237, 4.799, 2.198], [4.692, 9.064, 9.101], [14.179, 13.705, 11.911], [10.181, 3.518, 10.506], [3.327, 1.022, 6.255], [5.393, 14.229, 3.185], [0.759, 7.796, 9.646], [13.663, 2.761, 10.142], [3.406, 4.93, 7.918], [9.969, 14.014, 11.711], [6.014, 6.475, 3.109], [8.778, 5.276, 13.474], [12.246, 14.085, 0.706], [2.74, 8.598, 12.609], [11.416, 4.539, 3.744], [0.097, 11.246, 0.69], [2.753, 8.174, 6.628], [10.473, 7.563, 11.259], [6.49, 8.066, 12.334], [14.212, 13.398, 4.052], [6.842, 9.182, 6.329], [10.466, 7.696, 0.857], [3.243, 11.568, 6.243], [4.324, 3.709, 11.203], [0.405, 13.966, 8.197], [13.436, 2.795, 6.344], [2.942, 12.262, 13.306], [9.013, 10.729, 13.482], [7.025, 1.841, 12.937], [13.756, 7.63, 13.14], [8.763, 12.007, 4.802], [8.294, 14.035, 0.85], [7.545, 2.989, 1.932]]}}, "structure_relaxed_by_dft": {"cubic_cell_side_angstrom": 14.536, "positions_angstrom": {"Ge": [[5.902, 13.403, 1.097], [0.339, 9.469, 11.688], [13.734, 3.507, 0.534], [8.346, 4.972, 11.223], [14.379, 13.742, 14.416], [0.729, 8.423, 5.828], [1.721, 0.644, 10.096], [4.563, 5.8, 9.971], [6.701, 3.168, 11.061], [11.353, 3.688, 6.161], [2.554, 6.95, 10.969], [5.081, 5.841, 5.95], [3.696, 3.902, 0.718], [7.231, 3.848, 14.346], [13.433, 1.712, 12.064], [11.648, 8.55, 13.402], [4.707, 4.531, 3.009], [12.458, 12.49, 2.339], [4.022, 13.528, 7.356], [8.011, 3.876, 5.203], [12.443, 6.779, 4.414], [8.378, 12.999, 13.308]], "Sb": [[6.942, 2.231, 8.584], [11.136, 8.08, 6.344], [2.196, 10.282, 8.309], [4.429, 14.369, 13.55], [2.167, 6.18, 0.732], [2.808, 13.019, 3.081], [4.966, 9.974, 11.62], [8.716, 7.976, 4.869], [3.199, 10.953, 1.054], [9.472, 1.765, 6.033], [8.299, 13.629, 9.796], [10.706, 5.588, 7.951], [11.936, 10.265, 3.994], [3.956, 2.277, 8.709], [0.215, 1.431, 3.445], [8.504, 5.351, 3.015], [10.417, 0.089, 3.944], [9.257, 10.122, 2.931], [6.182, 11.173, 5.263], [11.935, 9.785, 10.337], [13.683, 5.456, 11.145], [12.168, 13.351, 5.851], [11.5, 11.202, 12.875], [3.215, 7.757, 3.008], [12.983, 8.221, 2.188], [10.925, 2.514, 12.827], [1.837, 0.475, 1.175], [12.779, 0.839, 7.924], [7.006, 7.135, 9.986], [7.877, 5.014, 7.6], [9.857, 10.551, 8.368], [12.114, 1.938, 2.3]], "Se": [[3.65, 13.512, 9.713], [14.339, 6.238, 5.787], [1.553, 5.08, 12.053], [2.955, 5.58, 4.507], [5.43, 5.34, 14.347], [6.324, 13.144, 12.054], [5.615, 3.419, 5.115], [14.227, 10.133, 7.008], [5.776, 11.015, 1.053], [6.365, 13.115, 7.01], [12.339, 4.748, 13.372], [1.017, 9.131, 3.551], [0.724, 2.431, 13.504], [10.476, 13.074, 8.297], [7.929, 11.067, 9.995], [0.317, 4.968, 2.096], [4.821, 9.254, 9.177], [14.172, 13.896, 11.958], [10.206, 3.566, 10.445], [3.485, 1.074, 6.361], [5.16, 14.179, 3.188], [0.779, 7.912, 9.712], [13.87, 2.933, 10.049], [3.524, 4.81, 7.965], [9.982, 14.026, 11.871], [6.117, 6.506, 3.222], [8.936, 5.283, 13.532], [12.132, 0.14, 0.379], [2.817, 8.666, 12.647], [11.497, 4.608, 3.917], [14.145, 11.503, 0.74], [2.86, 8.232, 6.808], [10.644, 7.737, 11.339], [6.529, 8.023, 12.372], [14.191, 13.441, 4.057], [7.073, 8.997, 6.583], [10.702, 7.616, 0.864], [2.921, 11.789, 6.24], [4.417, 3.805, 11.353], [0.458, 14.096, 8.285], [13.561, 2.788, 6.358], [2.819, 12.31, 13.378], [9.041, 10.749, 13.583], [7.085, 1.856, 13.021], [13.92, 7.749, 13.265], [8.557, 11.973, 4.619], [8.199, 14.021, 0.905], [7.724, 2.986, 1.932]]}}, "run_times": ["melt and quench on a learned NEP in LAMMPS, and an anneal on PET-MAD-S 1.6, 6 runs (98 to 102 atoms): 1,109 to 1,160 s each on 4 vCPUs (AMD EPYC).", "r²SCAN+rVV10 relaxation in VASP, 6 runs (98 to 102 atoms): 692 to 1,825 s each on 16 vCPUs (AMD EPYC).", "r²SCAN response to a field in VASP, 3 runs (98 to 102 atoms): 1,607 to 6,262 s each on 16 vCPUs (AMD EPYC).", "r²SCAN+rVV10 force constants in VASP, 2 runs (98 to 102 atoms): 465 to 671 s each on 16 vCPUs (AMD EPYC).", "r²SCAN+rVV10 elastic constants in VASP, 6 runs (98 to 102 atoms): 629 to 1,152 s each on 16 vCPUs (AMD EPYC, Intel Xeon).", "HSE06 levels in VASP, 4 runs (98 to 102 atoms): 165 to 233 s each on 16 vCPUs (AMD EPYC).", "r²SCAN optical spectrum in VASP, 4 runs (98 to 102 atoms): 310 to 736 s each on 16 vCPUs (AMD EPYC, Intel Xeon).", "r²SCAN response to a field in VASP, with no result: 7,593 s on 16 vCPUs (AMD EPYC)."]}